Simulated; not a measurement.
{"subject": "Diffusion of one H adatom on Ru(10-10)", "series": ["Adatoms on Ru(10-10), in which the adatom changes", "H adatoms on metals' hcp (10-10) faces, in which the substrate's metal changes"], "substrate": "The cell has Ru₆₄ and one adatom, in 10.76 × 8.49 Å at 90°, and is 23.3 Å high. It was cut from the hcp crystal (a = 2.691 Å in PBEsol, and r²SCAN+rVV10's c/a of 1.577), with close-packed rows along x, and its lowest 24 atoms are held. The clean slab was relaxed in each semilocal method, also from one random shake, which found nothing lower by over 0.02 eV. No other reconstruction was tried, whatever the real face does.", "method": {"PBEsol": "Plane-wave PAW in the DFT code, with a cutoff of 510 eV (the middle of a smooth one), 3 × 4 k-points shifted off Γ, Gaussian smearing of 0.15 eV extrapolated to zero, and a dipole correction. Sites and saddles were run without spin, unless a test of each found a lower magnetic state. Each site and saddle is converged to 0.03 eV/Å on DFT's own forces, and each saddle's DFT curvature along its path is negative or nearly zero, unless a doubt says otherwise. Forces had an SCF tolerance of 1e-6 eV an atom, which is looser than the default. Each energy had the default, and the program's search for lower electronic states. In a magnetic slab that search keeps the order of the slab's moments.", "r²SCAN+rVV10": "Converged in the same way at its own lattice constant (+0.2%), with a cutoff of 510 eV. PBEsol's points didn't give its barriers, so it had a search of its own, from those paths.", "RPBE": "Converged in the same way at its own lattice constant (+1.6%), with a cutoff of 510 eV. PBEsol's points didn't give its barriers, so it had a search of its own, from those paths.", "search": "The learned potential PET-MAD-S v1.6.0, corrected to this case's 42 PBEsol points, proposed the structures. From 10 unlike places it found 3 sites and traced 6 paths between sites. Exchange with the surface's atoms isn't covered. Every energy here is DFT's, but which sites a saddle joins, and the stability of each point in other directions, rest on that corrected potential.", "left_out": "The energies have no zero-point or thermal part, and no spin–orbit coupling. The cell is neutral, and the surface has no defects but those named."}, "known_errors": ["Against 87 measured barriers on flat faces, mostly of metals, r²SCAN+rVV10's median error is 26% (0.08 eV), more often too high than too low, which misses our mark of 20%. Between cases that share an adatom or a substrate and differ by over 0.1 eV, it has the right order in 169 of 186 pairs, with a mean error of 47% of the mean difference. The measurements have errors too, and those of different laboratories sometimes differ severalfold. On the 67 that all three have, the median errors are 25% in r²SCAN+rVV10, 26% in PBEsol and 19% in RPBE.", "Against 26 measured adsorption energies of metal atoms, nearly all on metals, r²SCAN+rVV10's median error is 26% (0.53 eV; always guessing the measured median gives 15%), and it binds too strongly in 21. That misses our mark of 10%.", "A harder search from other starts, begun on another potential, was made for 24 random cases of this sort. It changed none of 31 barriers by over 0.03 eV, and 2 more had a value in only one of the searches. Rearranged structures are only met by chance, and it met one over 0.1 eV below the usual search's lowest in 1 of those cases. In one its lowest site was 1.6 eV (20%) higher.", "In 15 random cases on flat metals, two more layers with a finer k-mesh and more vacuum changed barriers by a mean of 0.01 eV (2% of their mean size) and at most 0.03 eV, and adsorption energies by a mean of 0.04 eV (1% or less of their mean size) and at most 0.14 eV. In 1 case the larger cell gave no barrier. In one more the two cells' lowest sites were unlike structures, 2.8 eV apart.", "In 11 random cases on flat metals, a wider cell changed barriers by a mean of 0.01 eV (3% of their mean size) and at most 0.07 eV, and adsorption energies by a mean of 0.04 eV (1% of their mean size) and at most 0.11 eV. In one more the two cells' lowest sites were unlike structures, 1.1 eV apart."], "meanings": "An adsorption energy is from the clean slab and the free atom, and is negative where the atom binds. A barrier for hopping is the highest saddle on the lowest route that was found from the adatom's lowest site to a copy of it, less that site's energy. A structure counts as rearranged, and not as a site, if an atom of the slab has left its place, or if the adatom lies over 2 Å below where it would touch the slab from above (by covalent radii).", "doubts": ["Some of these results are doubtful; see the notes after them."], "energies_eV": {"barrier for hopping, in the easiest direction": {"PBEsol": 0.128, "r²SCAN+rVV10": 0.157, "RPBE": 0.123}, "adsorption energy": {"PBEsol": -3.04, "r²SCAN+rVV10": -2.962, "RPBE": -2.699}}, "agreement_between_methods": ["The barrier for hopping spans 0.034 eV among these 3 methods, or 25% of their mean size.", "The adsorption energy spans 0.341 eV among these 3 methods, or 12% of their mean size.", "The separate search in RPBE found the directions unlike, with a barrier of 0.148 eV in any but the easiest.", "They agree on the sign of each energy that more than one of them gives."], "rates_per_second": {"about": "At 25, 100, 250 and 400 °C, for crossing one copy of that saddle from the site that its barrier counts from, by transition-state theory with no tunnelling or recrossing. Every method takes PBEsol's prefactors, which treat the adatom alone, on a held slab, as a quantum harmonic oscillator. The prefactors haven't been checked against measurements, and an error of 0.1 eV in a barrier changes a rate 49-fold at 25 °C and 5.6-fold at 400 °C.", "hopping, in the easiest direction": {"prefactor": "1.2e13, 1.2e13, 1.3e13, 1.3e13 (from vibrations of 15.9, 23.8 and 36.6 THz at the site, and 24.1 and 42.6 THz across the saddle)", "note": "The barrier is under 3 kT from 250 °C in PBEsol and RPBE, and from 400 °C in r²SCAN+rVV10. The motion is then no longer by separate hops, and the rate is only a scale.", "PBEsol": "8.5e10, 2.3e11, 7.5e11, 1.4e12", "r²SCAN+rVV10": "2.8e10, 9.5e10, 3.9e11, 8.7e11", "RPBE": "1.0e11, 2.7e11, 8.3e11, 1.6e12", "fastest_over_slowest": "3.8, 2.9, 2.1, 1.8"}}, "routes_in_PBEsol": {"barrier for hopping, in the easiest direction": "Routes of this height span the whole plane. On the corrected potential one of them has 2 moves, of 1.6 and 1.6 Å, and advances by (-2.7, 0.0) Å."}, "sites_and_saddles_in_PBEsol": {"lowest site": {"place": "0.9 Å from a short bridge, on a row", "nearest_neighbours_A": "2 Ru at 1.86, 1 Ru at 1.99", "height_over_the_clean_slab's_outermost_atom_A": 0.92, "most_displaced_atom_of_the_slab": "Ru, by 0.03 Å", "adatom's_Bader_charge_e": -0.23, "adatom's_Hirshfeld_moment_muB": 0.0, "change_in_the_work_function_eV": 0.04, "atoms_around_the_adatom_A": "H 0.00 0.00 0.00; Ru -1.33 -0.94 -0.90; Ru 1.33 -0.94 -0.90; Ru 0.00 1.22 -1.57; Ru 0.00 -0.91 -3.11; Ru -2.69 1.20 -1.58; Ru 2.69 1.20 -1.58; Ru 0.00 -3.05 -1.58; Ru -1.36 3.33 -0.93; Ru 1.36 3.33 -0.93"}, "saddle of the hop": {"energy_over_the_lowest_site_eV": 0.128, "place": "0.9 Å from a long bridge, in the trough", "nearest_neighbours_A": "1 Ru at 1.75, 1 Ru at 1.87", "height_over_the_clean_slab's_outermost_atom_A": 0.89, "most_displaced_atom_of_the_slab": "Ru, by 0.04 Å", "adatom's_Bader_charge_e": -0.19, "adatom's_Hirshfeld_moment_muB": 0.0, "change_in_the_work_function_eV": 0.0, "adatom's_rough_share_of_the_motion_along_the_path": 0.99, "atoms_around_the_adatom_A": "H 0.00 0.00 0.00; Ru 0.56 -1.41 -0.87; Ru -0.78 0.76 -1.52; Ru 1.94 0.75 -1.54; Ru -2.13 -1.39 -0.88; Ru 0.59 2.88 -0.89; Ru -0.77 -1.37 -3.08; Ru 3.28 -1.37 -0.89; Ru -2.12 2.88 -0.88; Ru -3.46 0.75 -1.54; Ru 1.92 -1.38 -3.09; Ru -0.77 -3.50 -1.54; Ru 0.57 0.75 -3.85"}, "other site 1": {"energy_over_the_lowest_site_eV": 0.019, "place": "a short bridge, on a row", "nearest_neighbours_A": "2 Ru at 1.80", "height_over_the_clean_slab's_outermost_atom_A": 1.27, "most_displaced_atom_of_the_slab": "Ru, by 0.05 Å", "adatom's_Bader_charge_e": -0.22, "adatom's_Hirshfeld_moment_muB": 0.0, "change_in_the_work_function_eV": 0.1, "atoms_around_the_adatom_A": "H 0.00 0.00 0.00; Ru -1.31 -0.02 -1.24; Ru 1.31 -0.02 -1.24; Ru 0.00 2.12 -1.93; Ru 0.00 -2.15 -1.93; Ru 0.00 -0.02 -3.46; Ru -2.69 2.09 -1.93; Ru 2.69 2.09 -1.93; Ru 2.69 -2.13 -1.93; Ru -2.69 -2.13 -1.93"}, "other site 2": {"energy_over_the_lowest_site_eV": 0.071, "place": "0.4 Å from a long bridge, in the trough", "nearest_neighbours_A": "1 Ru at 1.83, 2 Ru at 1.94", "height_over_the_clean_slab's_outermost_atom_A": 0.65, "most_displaced_atom_of_the_slab": "Ru, by 0.03 Å", "adatom's_Bader_charge_e": -0.2, "adatom's_Hirshfeld_moment_muB": 0.0, "change_in_the_work_function_eV": -0.02, "atoms_around_the_adatom_A": "H 0.00 0.00 0.00; Ru 0.00 1.71 -0.65; Ru -1.37 -0.45 -1.29; Ru 1.38 -0.45 -1.29; Ru 0.00 -2.58 -0.65; Ru -2.70 1.69 -0.65; Ru 2.71 1.69 -0.65; Ru -1.34 1.68 -2.84; Ru 1.35 1.68 -2.84; Ru 0.00 -0.44 -3.61; Ru -2.70 -2.57 -0.65; Ru 2.70 -2.57 -0.65; Ru -1.35 -2.57 -2.85; Ru 1.35 -2.57 -2.85"}}, "in_the_other_searches": {"r²SCAN+rVV10": {"lowest site": {"place": "a short bridge, on a row", "nearest_neighbours_A": "2 Ru at 1.81", "size_of_the_adatom's_moment_muB": 0.0}, "saddle of the easiest hop": {"place": "0.9 Å from a long bridge, in the trough", "nearest_neighbours_A": "1 Ru at 1.75, 1 Ru at 1.88", "size_of_the_adatom's_moment_muB": 0.0}}, "RPBE": {"lowest site": {"place": "a short bridge, on a row", "nearest_neighbours_A": "2 Ru at 1.82", "size_of_the_adatom's_moment_muB": 0.0}, "saddle of the easiest hop": {"place": "0.9 Å from a long bridge, in the trough", "nearest_neighbours_A": "1 Ru at 1.76, 1 Ru at 1.89", "size_of_the_adatom's_moment_muB": 0.0}}}, "clean_surface": {"work_function_eV": {"PBEsol": 4.86, "r²SCAN+rVV10": 4.87, "RPBE": 4.57}, "top_layer's_d_band_centre_from_the_Fermi_level_eV": {"PBEsol": {"Ru": -1.56}}, "largest_Hirshfeld_moment_of_an_atom_muB": {"PBEsol": 0.0, "r²SCAN+rVV10": 0.99, "RPBE": 0.15}}, "free_atom": {"moment_muB": {"PBEsol": 1.0, "r²SCAN+rVV10": 1.0, "RPBE": 1.0}}, "notes_on_the_results": {"doubts": ["For the lowest site and clean slab, the program warned in RPBE that it couldn't confirm the electronic state as the lowest.", "The clean slab is magnetic in r²SCAN+rVV10 (up to 0.99 μB on an atom) and RPBE (up to 0.15 μB on an atom), but not in PBEsol. That magnetism may be an error of the functional, which its values then carry."]}, "run_times": ["r²SCAN+rVV10 relaxation of a bulk metal in the DFT code (2 atoms): 12 s on 8 vCPUs (AMD EPYC).", "r²SCAN+rVV10 relaxation of a clean slab (64 atoms): 2,455 s on 16 vCPUs (AMD EPYC).", "PBEsol relaxation of a bulk metal in the DFT code (2 atoms): 8 s on 8 vCPUs (AMD EPYC).", "PBEsol relaxation of a clean slab, 2 runs (64 atoms): 76 to 280 s each on 16 vCPUs (AMD EPYC).", "search for sites and paths on the learned potential PET-MAD-S v1.6.0 (65 atoms): 162 s on 8 vCPUs (AMD EPYC).", "PBEsol single points that steer the search in the DFT code, 4 runs (65 atoms): 78 to 290 s each on 16 vCPUs (AMD EPYC, AMD EPYC 9755, Intel Xeon 6975P-C).", "search for sites and paths on the learned potential PET-MAD-S v1.6.0, corrected to the DFT points so far, 11 runs (65 atoms): 197 to 674 s each on 8 vCPUs (AMD EPYC, Intel Xeon).", "PBEsol points that settle a minimum, and its search for lower states, in the DFT code, 3 runs (65 atoms): 329 to 2,212 s each on 16 vCPUs (AMD EPYC, Intel Xeon).", "PBEsol points that settle a saddle, and its search for lower states, in the DFT code, 4 runs (65 atoms): 493 to 562 s each on 16 vCPUs (AMD EPYC, Intel Xeon).", "PBEsol single point of a clean slab, with the search for lower states, in the DFT code (64 atoms): 369 s on 16 vCPUs (AMD EPYC).", "PBEsol states of a free atom in the DFT code (1 atoms): 8 s on 8 vCPUs (AMD EPYC).", "PBEsol single points for the adatom's vibrations in the DFT code, 2 runs (65 atoms): 223 to 419 s each on 16 vCPUs (AMD EPYC, Intel Xeon).", "r²SCAN+rVV10 single point of a clean slab, with the search for lower states, in the DFT code (64 atoms): 709 s on 16 vCPUs (AMD EPYC).", "r²SCAN+rVV10 states of a free atom in the DFT code (1 atoms): 43 s on 8 vCPUs (AMD EPYC).", "r²SCAN+rVV10 points that settle a minimum, and its search for lower states, in the DFT code, 4 runs (65 atoms): 545 to 1,334 s each on 16 vCPUs (AMD EPYC).", "r²SCAN+rVV10 points that settle a saddle, and its search for lower states, in the DFT code, 4 runs (65 atoms): 1,362 to 2,597 s each on 16 vCPUs (AMD EPYC, Intel Xeon).", "r²SCAN+rVV10 single points that steer the search in the DFT code, 4 runs (65 atoms): 354 to 584 s each on 16 vCPUs (Intel Xeon).", "RPBE relaxation of a bulk metal in the DFT code (2 atoms): 8 s on 8 vCPUs (AMD EPYC).", "RPBE relaxation of a clean slab, 2 runs (64 atoms): 275 to 700 s each on 16 vCPUs (AMD EPYC).", "RPBE single point of a clean slab, with the search for lower states, in the DFT code (64 atoms): 2,084 s on 16 vCPUs (Intel Xeon).", "RPBE states of a free atom in the DFT code (1 atoms): 10 s on 8 vCPUs (AMD EPYC).", "RPBE points that settle a minimum, and its search for lower states, in the DFT code, 3 runs (65 atoms): 1,147 to 2,021 s each on 16 vCPUs (Intel Xeon).", "RPBE points that settle a saddle, and its search for lower states, in the DFT code, 4 runs (65 atoms): 1,013 to 2,035 s each on 16 vCPUs (Intel Xeon).", "RPBE single points that steer the search in the DFT code (65 atoms): 1,417 s on 16 vCPUs (Intel Xeon)."]}